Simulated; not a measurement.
{"formula": "MgZr2Zn3", "space_group": "P4/mmm", "property": "optical response and colour of a metal", "method": {"name": "r²SCAN", "program": "dft", "known_error": "In our tests on 21 metals, its reflectance near 633 nm missed the measured one by 4 percentage points in the median, but by 19 to 28 in copper, TiN and AuAl₂, and in an earlier test by 38 in VN."}, "notes": ["The spectrum is that of independent particles, without local fields or spin–orbit coupling. The free electrons' damping isn't calculated, but taken as 0.1 eV. The transitions between bands are smeared by 0.1 eV, and their lifetimes, which would smooth peaks and dips, are left out.", "A reflectance is a flat surface's at normal incidence, and the colour is that of its mirror reflection in daylight. They and ε are means over polarisations. The film is free-standing and has that mean ε, and the sunlight is AM1.5G. The sphere is far smaller than the wavelength, and a value for a range is a mean over photon energy. The dip is the lowest clear local minimum from 390 to 750 nm, and its place is only rough.", "These are the figures of the magnetic order that is given, and can change much with that order. The plasma energy and colour can be far off if the moments are false.", "The lowest plasmon is taken as the first energy at which ε₁ rises through zero with an ε₂ under 2, or under 5 if that zero is sharp. The strongest peak of energy loss can lie far higher. Over 8 eV ε₁ often grazes zero, so the plasmon can be many eV wide, and another zero could have counted. Its energy hasn't been tested against measurement."], "caution": "The crystal's structure or ground state is in some doubt; see the notes after the results.", "values": {"unscreened_plasma_energy_of_free_electrons_eV": 4.47, "least_unscreened_plasma_energy_over_polarisations_eV": 3.26, "polarisation_of_plasmon_and_onset": "across c", "lowest_plasmon_eV": 14.53, "interband_onset_eV": null, "reflectance_percent": {"450 nm": 50, "550 nm": 49, "633 nm": 51, "650 nm": 51}, "permittivity_at_633_nm": {"ε1": 1.0, "ε2": 18}, "dip_in_reflectance": {"wavelength_nm": 560, "reflectance_percent": 49}, "interband_ε2": {"0.5 eV": 58, "0.75 eV": 44, "1 eV": 33, "1.25 eV": 24, "1.5 eV": 19, "2 eV": 17, "3 eV": 20, "5 eV": 6.8}, "colour_CIELAB": {"L*": 76, "a*": 1, "b*": -1, "C*": 2}, "sunlight_absorbed_by_an_opaque_piece_percent": 42, "daylight_through_a_10_nm_film_percent": 25, "width_of_hyperbolic_range_eV": 0.0, "absorption_of_a_small_sphere_in_water_um2_per_um3": {"400 to 700 nm": 13, "700 to 1350 nm": 6.2}, "mean_interband_ε2_from_800_to_2500_nm": 34}, "structure": {"cell": {"a": 3.091, "c": 11.278}, "sites": [["Mg", "1a", 0, 0, 0], ["Zr", "2g", 0, 0, 0.3288], ["Zn", "1d", 0.5, 0.5, 0.5], ["Zn", "2h", 0.5, 0.5, 0.1576]], "relaxed_in": "r²SCAN", "starting_structure": "a calculated one from the Alexandria database"}, "ground_state": {"method": "r²SCAN", "program": "dft", "energy_above_hull_meV_per_atom": 60, "magnetic_order": "ferromagnetic", "kind_of_order_is_decided_in_this_method": false}, "notes_on_the_results": {"notes": ["The free electrons' plasma energy is 4.47 eV (5.0 across c and 3.3 along c). The plasmon is given for light polarised across c, where the crystal conducts best. That polarisation's ε₁ first rises through zero at 1.74 eV, but with an ε₂ of 18 that is too damped to count as a plasmon. The lowest zero that is sharp, or has little loss, is the plasmon at 14.53 eV.", "For light polarised across c, the ε₂ of the transitions between bands is already over 1 at 0.3 eV, the lowest energy that is looked at, so no onset is given. A clear window, in which it stays under 1 just above the plasmon, is looked for only where the plasmon lies under 5 eV.", "At 633 nm, depending on the polarisation, it reflects 52% across c and 49% along c, a contrast of 2 points by the unrounded values.", "The absorption of a small sphere of it in water has no strong, clear peak between 0.5 and 5 eV, but rises to 73 μm² per μm³ by 5 eV. The sphere's plasmon needs ε₁ near −3.5 and a small ε₂.", "From 2.88 eV to 3.16 eV, ε₁ is negative for one polarisation and positive for another, and that is the widest of several such stretches. But to count as hyperbolic it has to be larger in size than ε₂ in both, and no such range is 0.05 eV wide. Within that stretch it comes nearest at 2.96 eV, where ε is 2.6 + 19i across c and −2.6 + 21i along c.", "The remaining notes are on the crystal's structure and ground state.", "The magnetic order is undecided, since the lowest states are too close to rank with confidence. DFT often gives a metal weak moments that the real one lacks, so this one's may not be real."]}, "run_times": {"this_property": ["r²SCAN single point with independent-particle optics (6 atoms, 768 k-points, 192-point k-mesh for the optics, 80 bands, k·p interpolation between the k-points, spin-polarised): 76 s on 4 vCPUs (AMD EPYC)."]}}